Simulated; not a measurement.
{"formula": "Mg3Sb2", "space_group": "P-3m1", "property": "point defect", "of": {"defect": "Sn on Sb's site"}, "method": {"name": "r²SCAN+rVV10 supercell at one k-point, searched from several starting structures in PBEsol, corrected for its size, and set against HSE06's band edges", "program": "VASP 6.6.1, with our DFT code for the band edges and the permittivity, and pydefect 0.10.1 for the correction", "known_error": "Twenty-four acceptors' levels were 0.26 eV from measured ones on average, and mostly too deep; formation energies were 0.5 eV off for Schottky and Frenkel pairs, nearly all in halides, and a like calculation of neutral oxygen vacancies was 0.8 eV off."}, "notes": ["Charges from +1 to −1 were calculated, in a supercell of 50 atoms whose images lie 10.7 Å apart. There, at one mean-value k-point, away from Γ, VASP relaxed nine defect structures with PBEsol, and then, with r²SCAN+rVV10, the best at each charge that the defect held. A relaxation stops, often at its first step in the second functional, once it is predicted to gain under 4 meV more in the first or 8 meV in the second, and that gain is counted. One that runs out of steps may have up to 50 meV left. The size correction (after Kumagai and Oba) uses a static permittivity of 25 to 27 by axis.", "Only the nearest neighbours are listed, so longer bonds may be left out.", "The remaining notes are on the crystal's structure and ground state.", "A real form can lie above another if it is made at high pressure or temperature. DFT can also misrank two forms, as r²SCAN puts rutile above anatase, and hcp Co above bcc.", "Without spin–orbit coupling, a narrow gap in r²SCAN+rVV10 of a compound of Sb, Te, Hg or Tl can be too wide as well as too narrow.", "With spin–orbit coupling a gap in r²SCAN+rVV10 is usually too narrow, so it needn't be nearer the real one than the gap without."], "caution": "Some of these results are doubtful; see the notes after them.", "values": {"host_band_gap_eV": 0.62, "stable_charges": [0, -1], "transition_levels": [{"charges": "0/-1", "above_valence_band_eV": 0.01, "below_conduction_band_eV": 0.62, "kind": "shallow acceptor"}], "formation_energy_with_fermi_level_at_valence_band_top_eV": {"0": 0.81, "-1": 0.82}, "formation_energy_with_fermi_level_in_mid_gap_eV": 0.51, "growth_for_these_energies": {"favours_the_defect": "most", "chemical_potentials_from_elements_at_0_K_eV": {"Sn": 0.0, "Sb": -0.63}, "in_equilibrium_with": ["elemental Sn", "solid Mg₂Sn from the Materials Project"]}}, "structure": {"cell": {"a": 4.554, "c": 7.216}, "sites": [["Mg", "1a", 0, 0, 0], ["Mg", "2d", "1/3", "2/3", 0.3666], ["Sb", "2d", "1/3", "2/3", 0.7721]], "relaxed_in": "r²SCAN+rVV10", "starting_structure": "a measured one from the Crystallography Open Database"}, "ground_state": {"method": "r²SCAN+rVV10", "program": "our DFT code", "energy_above_hull_meV_per_atom": 7, "magnetic_order": "none"}, "notes_on_the_results": {"notes": ["Aligned by the mean electrostatic potential, HSE06's valence-band top lies 0.16 eV below r²SCAN+rVV10's, and its conduction-band bottom 0.06 eV below r²SCAN+rVV10's, whose gap is 0.52 eV with the supercell's settings. These values leave out spin–orbit coupling, which narrows the ground state's gap by 0.12 eV. Unless it is said below, a deep level stays put while those edges move, so its depth changes by that edge's shift.", "The level (0/−1) is shallow: no deeper state of its hole was found by a search that began in PBEsol, and a hydrogen-like model with a calculated band mass of 0.26 free-electron masses binds it by under 0.01 eV.", "At a charge of −1, it has 7 Mg at 2.79 to 2.99 Å, where Sb had 7 Mg at 2.81 to 3.10 Å.", "With the Fermi level at the valence-band top, the formation energy is 1.06 eV at a charge of +1. By these runs that charge is never stable, and in a larger cell the defect may not keep it.", "The remaining notes are on the crystal's structure and ground state.", "The crystal lies 7 meV per atom above another structure of this formula, one from the Materials Project in space group Ia-3."]}, "run_times": {"this_property": ["Our DFT code, r²SCAN single point, 2 runs (5 atoms): 3 s (100 k-points) and 4 s (320 k-points) on 4 vCPUs (AMD EPYC).", "Our DFT code, r²SCAN single point with band energies, 4 runs (5 atoms): from 4 s (240 k-points, bands at 12 k-points) to 7 s (240 k-points, bands at 118 k-points) on 4 vCPUs (AMD EPYC), summing to 23 s.", "Our DFT code, HSE06 single point with band energies (5 atoms, 144 k-points, bands at 2 k-points): 33 s on 16 vCPUs (AMD EPYC).", "Our DFT code, r²SCAN DFPT Γ-point phonons, permittivity and Born charges with their ground state (5 atoms, 144 k-points, 1,152-point k-mesh for the density and further k-points of its own for the field's response): 46 s on 16 vCPUs (AMD EPYC).", "pydefect, finite-size charge corrections, 10 runs: 2 to 4 s each on 4 vCPUs (AMD EPYC), summing to 24 s.", "Its runs, timed or not, include those on the perfect crystal, and any on an element, but not those behind its hull of competing phases."]}}